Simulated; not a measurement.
{"material": "amorphous Si₃N₄", "defect": "interstitial Cu", "method": "These results are calculated by density functional theory, in the hybrid HSE06 unless a key names another functional. The film is modelled by 6 periodic cells, with no surface, which were chosen from 32 for a low energy, a wide gap and few dangling bonds. First learned NEP potentials quenched them from the melt at about 20 K/ps and a chosen density, with springs against gas molecules, and the learned PET-MAD-S 1.6 annealed those. r²SCAN then aged each by keeping whichever of over 100 local disturbances lowered it, and r²SCAN+rVV10 relaxed it to zero stress. Plain r²SCAN then relaxed its atoms once more. Each site is a random hollow of a cell. The film only relaxes about the defect, and isn't melted or annealed with it, so an impurity that was there during growth may be bonded otherwise. The search can move the defect by a bond or more, and to another place at each charge. Our plane-wave PAW DFT code relaxed each charge at fixed volume and spin, first in r²SCAN (500 eV) from distorted starts and from the neighbouring charges' structures, and then in HSE06 (450 eV) from the best of those, at Γ. Spin–orbit coupling and zero-point motion are left out. Charged cells have Kumagai and Oba's correction, and vertical levels that of Gake et al., both in our own code, with the film's dielectric constants from perturbation theory in r²SCAN, at Γ in one to three of its cells.", "known_error": "In our tests, mostly on vacancies, H and main-group guests in oxides and nitrides, a site's thermodynamic level in HSE06 moved by 0.05 eV in VASP at the same structures (root mean square), by 0.2 in a cell four times as large, and by 0.2 with 60% more starts, which moved a mean of six sites by 0.1. Most hardly moved, and a few by 1 eV or more. Those starts moved HSE06's vertical levels by 0.4 eV, and formation energies in both HSE06 and r²SCAN by 0.2, apart from two sites in Si₃N₄. Where we compared them, HSE06's gaps of such cells lay from about 1.5 eV under measured ones (SiO₂ and AlN) to about 1 over (Nb₂O₅), so whether a level near an edge is in a real film's gap isn't settled.", "check_against_measurements": "We found no measured level of an identified defect in an amorphous nitride. In HSE06, eleven vertical levels in amorphous oxides were 0.9 eV from measured absorption, photoemission and detrapping energies (root mean square), which misses our bar of 0.6, though an absorption also has the attraction that these leave out. The error in a change was 1.2 eV, against 2.1 for predicting none. HSE06's thermodynamic levels in two silicate glasses failed against redox potentials in melts: under 80% of pairs were in order, and changes were worse than predicting none. A melt compensates each charge and these cells don't, and the errors follow the defect's charge, by about 1 eV for each unit.", "definitions": "A level is the Fermi level at which two relaxed charges are equal in energy, whatever barrier lies between them. A vertical level keeps the atoms of its first charge, and has no attraction between electron and hole. Each method's edges are its own highest filled and lowest empty levels of the same cell with nothing added. They can be tail states, and they and the film's own traps can lie on the miscoordinated atoms that a fast quench leaves. U is the level at which a charge gains an electron less that at which it loses one. It is given only at sites where every carrier is on or beside the defect, and the spin on the Cu changes in both steps with no bond between anions made or broken, so its mean needn't be the difference of the mean levels. A carrier counts as spread if under about half of it lies in a sphere of 15 atoms' volume. So small a cell can't hold a shallow, hydrogen-like state. A state with no unpaired electron is spin-restricted. Each method has its own state of each charge, which is the lowest that it found, except that one with a spread carrier has to be 0.7 eV lower to count, and one with a carrier trapped elsewhere 0.5 eV. Charges that weren't tried can be lower, as the film itself can trap further carriers. A bond is any contact within 0.45 Å of the covalent radii's sum that no third atom bridges at over 80°. Formation energies have the Fermi level at the method's own valence edge, and exchange atoms with fcc Cu. They leave out what the glass itself gained, where undoing the defect shows a gain. If the Cu held all the change, its formal valence would be the charge. An atom's spin or share is that in its Voronoi cell.", "charges_tried": ["+3", "+2", "+1", "0", "−1"], "site": "6 of 6", "place_angstrom": [2.45, 7.73, 7.19], "the_host_cells_atoms_by_number_of_bonds_in_r2scan": {"N": {"2": 1, "3": 60, "4": 3}, "Si": {"4": 46, "5": 2}}, "structure_before_relaxing_made_from_the_r2scan_host": {"lattice_angstrom": [[10.866, -0.088, 0.295], [-0.088, 10.494, 0.04], [0.295, 0.04, 10.724]], "positions_angstrom": {"N1": [0.56, 8.47, 8.02], "N2": [6.77, 1.31, 4.65], "N3": [5.46, 4.02, 6.15], "N4": [11.08, 0.32, 6.67], "N5": [6.6, 5.44, 7.87], "N6": [0.58, 2.93, 6.94], "N7": [1.44, 10.17, 0.39], "N8": [7.88, 6.0, 10.3], "N9": [8.5, 2.17, 2.71], "N10": [9.16, 0.1, 4.57], "N11": [7.4, 5.54, 5.11], "N12": [8.8, 4.0, 6.97], "N13": [10.14, 1.67, 0.5], "N14": [2.56, 9.46, 6.2], "N15": [0.53, 8.18, 5.36], "N16": [10.78, 8.97, 2.85], "N17": [2.85, 3.93, 5.92], "N18": [7.27, 5.29, 2.46], "N19": [3.77, 9.6, 8.88], "N20": [6.74, 8.08, 8.52], "N21": [9.9, 2.83, 4.82], "N22": [2.49, 5.02, 10.79], "N23": [3.82, 8.86, 0.98], "N24": [2.73, 0.16, 2.77], "N25": [8.17, 10.1, 2.03], "N26": [4.64, 6.51, 2.17], "N27": [5.17, 9.72, 3.69], "N28": [9.37, 2.07, 8.68], "N29": [5.74, 4.02, 1.01], "N30": [5.74, 1.39, 2.04], "N31": [5.2, 10.49, 7.02], "N32": [3.22, 2.82, 1.86], "N33": [2.08, 2.42, 10.16], "N34": [2.97, 1.57, 7.5], "N35": [4.16, 4.04, 8.75], "N36": [0.48, 3.46, 2.01], "N37": [10.99, 0.88, 2.86], "N38": [0.36, 0.39, 8.91], "N39": [8.87, 3.8, 0.54], "N40": [10.94, 6.4, 10.22], "N41": [3.0, 8.14, 3.52], "N42": [2.31, 6.0, 8.01], "N43": [2.71, 6.46, 5.18], "N44": [4.73, 4.79, 3.91], "N45": [5.19, 7.09, 4.96], "N46": [8.89, 6.88, 6.83], "N47": [2.33, 7.55, 10.11], "N48": [9.02, 7.32, 1.6], "N49": [9.65, 6.61, 4.09], "N50": [7.03, 9.1, 5.88], "N51": [7.68, 1.71, 10.8], "N52": [6.64, 2.66, 8.36], "N53": [9.05, 9.47, 7.54], "N54": [0.88, 6.53, 1.98], "N55": [0.31, 5.39, 5.89], "N56": [9.08, 8.6, 9.98], "N57": [6.46, 8.27, 0.68], "N58": [6.57, 10.36, 9.38], "N59": [4.82, 1.87, 10.21], "N60": [4.96, 6.52, 9.99], "N61": [7.26, 7.85, 3.43], "N62": [4.25, 1.96, 4.33], "N63": [1.7, 2.18, 4.42], "N64": [8.2, 1.24, 6.52], "Si65": [0.89, 9.34, 6.56], "Si66": [2.95, 9.13, 10.43], "Si67": [10.32, 6.74, 5.67], "Si68": [1.88, 3.47, 0.88], "Si69": [6.73, 0.32, 6.06], "Si70": [2.07, 5.41, 6.33], "Si71": [3.76, 9.37, 2.68], "Si72": [5.75, 5.49, 5.22], "Si73": [10.85, 1.45, 8.01], "Si74": [4.27, 3.53, 5.05], "Si75": [6.41, 1.53, 9.67], "Si76": [9.79, 2.87, 1.7], "Si77": [5.62, 3.99, 7.84], "Si78": [1.17, 6.35, 0.41], "Si79": [3.48, 2.45, 9.13], "Si80": [1.11, 10.22, 2.11], "Si81": [9.62, 10.22, 3.07], "Si82": [3.46, 5.54, 9.41], "Si83": [9.39, 6.96, 10.65], "Si84": [1.24, 7.14, 8.8], "Si85": [5.44, 9.52, 8.44], "Si86": [6.53, 6.42, 9.26], "Si87": [8.01, 6.3, 3.68], "Si88": [8.48, 1.75, 4.43], "Si89": [5.54, 5.07, 2.37], "Si90": [2.92, 1.78, 3.28], "Si91": [7.44, 4.7, 0.83], "Si92": [7.69, 8.43, 1.91], "Si93": [6.12, 8.46, 4.52], "Si94": [4.84, 7.47, 0.77], "Si95": [11.19, 2.34, 3.77], "Si96": [7.95, 5.44, 6.74], "Si97": [9.18, 2.37, 10.31], "Si98": [10.43, 7.3, 2.68], "Si99": [4.79, 2.54, 1.08], "Si100": [10.35, 3.78, 6.24], "Si101": [3.87, 6.66, 3.83], "Si102": [8.17, 2.56, 7.61], "Si103": [7.41, 8.99, 9.97], "Si104": [7.93, 8.29, 7.11], "Si105": [7.45, 1.14, 1.7], "Si106": [10.16, 9.35, 8.9], "Si107": [2.25, 8.09, 5.03], "Si108": [3.48, 10.44, 7.3], "Si109": [5.49, 0.96, 3.66], "Si110": [2.04, 2.47, 6.17], "Si111": [0.99, 1.05, 10.33], "Si112": [9.46, 0.06, 6.2], "Cu113": [2.45, 7.73, 7.19]}}, "gap_in_hse06_ev": 3.91, "gap_in_r2scan_ev": 3.02, "levels": [{"charges": "+3/+2", "above_valence_edge_in_hse06_ev": -0.6, "below_conduction_edge_in_hse06_ev": 4.51, "above_valence_edge_in_r2scan_ev": -1.0, "notes_on_hse06": ["Here it lies below the valence edge, so charge +3 is at best metastable.", "Here a carrier lies mainly on the film's atoms beyond the defect's first neighbours at charge +3 and +2, in a trap that the film has anyway or that the defect made."]}, {"charges": "+2/+1", "above_valence_edge_in_hse06_ev": -0.05, "below_conduction_edge_in_hse06_ev": 3.96, "above_valence_edge_in_r2scan_ev": -0.51, "notes_on_hse06": ["Here it lies below the valence edge, so charge +2 is at best metastable.", "Here a carrier lies mainly on the film's atoms beyond the defect's first neighbours at charge +2, in a trap that the film has anyway or that the defect made."]}, {"charges": "+1/0", "above_valence_edge_in_hse06_ev": 1.99, "below_conduction_edge_in_hse06_ev": 1.92, "above_valence_edge_in_r2scan_ev": 1.24}, {"charges": "0/−1", "above_valence_edge_in_hse06_ev": 1.77, "below_conduction_edge_in_hse06_ev": 2.14, "above_valence_edge_in_r2scan_ev": 1.16}, {"charges": "+1/−1", "above_valence_edge_in_hse06_ev": 1.88, "below_conduction_edge_in_hse06_ev": 2.03, "above_valence_edge_in_r2scan_ev": 1.2}], "vertical_levels": [{"from_charge": "0", "to_charge": "+1", "above_valence_edge_in_hse06_ev": 0.48, "below_conduction_edge_in_hse06_ev": 3.44}, {"from_charge": "0", "to_charge": "−1", "above_valence_edge_in_hse06_ev": 2.89, "below_conduction_edge_in_hse06_ev": 1.02}, {"from_charge": "−1", "to_charge": "0", "above_valence_edge_in_hse06_ev": 0.82, "below_conduction_edge_in_hse06_ev": 3.09}], "u_by_charge_in_hse06_ev": {"0": -0.22}, "states_in_hse06": [{"charge": "+3", "unpaired_electrons": 2, "carriers": "some trapped elsewhere in the film", "formation_energy_in_r2scan_ev": 2.27, "correction_included_in_hse06_ev": 2.47, "bonds_of_the_added_Cu": "N at 1.97, N at 2.01, N at 2.10 Å", "atoms_with_most_spin": [{"atom": "N54", "spin": 0.77, "from_the_added_atom_angstrom": 5.7, "bonds": "Si at 1.68, Si at 1.70 Å"}, {"atom": "Cu113", "spin": 0.5}, {"atom": "N43", "spin": 0.28, "from_the_added_atom_angstrom": 2.0, "bonds": "Si at 1.73, Si at 1.77, Si at 1.89, Cu at 1.97 Å"}], "other_minima": [{"uncorrected_energy_over_this_in_hse06_ev": 1.08, "unpaired_electrons": 0}], "unpaired_electrons_tried_in_either_method": [0, 2], "starts": {"HSE06": 4, "r²SCAN": 17}, "largest_force_ev_per_angstrom": 0.018, "relaxed_positions_of_atoms_that_moved_over_0.15_angstrom": {"N42": [2.45, 6.14, 7.96], "N45": [5.13, 7.11, 5.15], "Cu113": [3.91, 7.06, 6.75]}}, {"charge": "+2", "unpaired_electrons": 1, "carriers": "some trapped elsewhere in the film", "formation_energy_in_r2scan_ev": 1.27, "correction_included_in_hse06_ev": 1.23, "bonds_of_the_added_Cu": "N at 2.09, N at 2.17, N at 2.26 Å", "atoms_with_most_spin": [{"atom": "N54", "spin": 0.77, "from_the_added_atom_angstrom": 5.8, "bonds": "Si at 1.68, Si at 1.70 Å"}], "unpaired_electrons_tried_in_either_method": [1], "starts": {"HSE06": 2, "r²SCAN": 15}, "largest_force_ev_per_angstrom": 0.012, "relaxed_positions_of_atoms_that_moved_over_0.15_angstrom": {"N42": [2.43, 6.13, 7.97], "N45": [5.13, 7.13, 5.1], "Cu113": [3.94, 7.19, 6.82]}}, {"charge": "+1", "unpaired_electrons": 0, "carriers": "on or beside the defect", "lowest_of_the_charges_tried_at_fermi_levels": "below 1.88 eV", "formation_energy_in_r2scan_ev": 0.77, "correction_included_in_hse06_ev": 0.43, "bonds_of_the_added_Cu": "N at 2.09, N at 2.16, N at 2.25 Å", "unpaired_electrons_tried_in_either_method": [0, 2], "starts": {"HSE06": 1, "r²SCAN": 13}, "largest_force_ev_per_angstrom": 0.024, "relaxed_positions_of_atoms_that_moved_over_0.15_angstrom": {"N42": [2.41, 6.11, 7.94], "N45": [5.12, 7.13, 5.1], "Cu113": [3.93, 7.16, 6.81]}}, {"charge": "0", "unpaired_electrons": 1, "carriers": "on or beside the defect", "formation_energy_in_r2scan_ev": 2.01, "bonds_of_the_added_Cu": "N at 2.11, Si at 2.50 Å", "atoms_with_most_spin": [{"atom": "Cu113", "spin": 0.29}, {"atom": "Si85", "spin": 0.26, "from_the_added_atom_angstrom": 2.5, "bonds": "N at 1.76, N at 1.80, N at 1.80, N at 2.20, Cu at 2.50 Å"}, {"atom": "N19", "spin": 0.13, "from_the_added_atom_angstrom": 3.0, "bonds": "Si at 1.78, Si at 1.78, Si at 1.80 Å"}, {"atom": "N20", "spin": 0.11, "from_the_added_atom_angstrom": 3.2, "bonds": "Si at 1.75, Si at 1.76, Si at 1.77, Si at 2.20 Å"}], "unpaired_electrons_tried_in_either_method": [1], "starts": {"HSE06": 1, "r²SCAN": 15}, "largest_force_ev_per_angstrom": 0.031, "relaxed_positions_of_atoms_that_moved_over_0.15_angstrom": {"N19": [3.66, 9.76, 8.9], "N20": [6.95, 7.93, 8.56], "N51": [7.66, 1.55, 10.75], "N58": [6.46, 10.23, 9.27], "Si85": [5.3, 9.35, 8.28], "Cu113": [4.24, 7.56, 6.9]}}, {"charge": "−1", "unpaired_electrons": 0, "carriers": "on or beside the defect", "lowest_of_the_charges_tried_at_fermi_levels": "above 1.88 eV", "formation_energy_in_r2scan_ev": 3.17, "correction_included_in_hse06_ev": -0.02, "bonds_of_the_added_Cu": "N at 2.02, Si at 2.26 Å", "unpaired_electrons_tried_in_either_method": [0], "starts": {"HSE06": 1, "r²SCAN": 25}, "largest_force_ev_per_angstrom": 0.026, "relaxed_positions_of_atoms_that_moved_over_0.15_angstrom": {"N19": [3.56, 9.93, 8.93], "N20": [7.16, 7.82, 8.61], "N31": [5.08, 10.7, 7.0], "N34": [2.87, 1.69, 7.46], "N39": [8.82, 3.66, 0.55], "N51": [7.65, 1.5, 10.74], "N56": [9.14, 8.68, 10.1], "N58": [6.41, 10.17, 9.25], "Si75": [6.35, 1.36, 9.6], "Si85": [5.14, 9.35, 8.28], "Si108": [3.38, 10.59, 7.3], "Cu113": [4.69, 7.62, 6.89]}}]}